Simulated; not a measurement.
{"formula": "Li2CaZrF8", "space_group": "I-4", "property": "orbital make-up of the electronic states", "method": {"name": "r²SCAN, with Löwdin's projections of the states", "program": "our DFT code", "known_error": "In our tests on 61 crystals, our DFT code and VASP agreed within 0.05 eV on a centre and 1 point on a share nine times in ten, but another choice of orbitals often changes a share by 10 to 60% of itself, and typically moves a centre by 0.1 eV, or by 0.3 for an early metal's d and 0.7 for a metal's p."}, "notes": ["Our DFT code projects the states on free atoms' orbitals, made orthogonal by Löwdin's method, and our own script averages over energy, so counts and shares are approximate.", "A shell's centre is the mean energy of the middle 80% of its filled states, over all its element's atoms, and its marks are the means around their 10% and 90% points. Its count includes its share of the bonds, so a formally empty shell has one too.", "What a shell has below the lowest energy that is counted, as in the 2s bands of N, O and F, is left out, so its count can be short.", "Energies are from the valence-band top, and states are counted down to −12 eV. A shell may have gaps between its marks, so its centre is a mean and needn't be a level. Weight in a distant band can pull a mark far out, and the centre too.", "The shares of the highest filled and the lowest empty state are means over any states that are degenerate with them. Those within 0.3 eV can differ, since a flatter band nearby can outweigh that state.", "The rest of the states lies in shells that aren't named, such as most elements' outer s, or in no orbital, as between the atoms. Most metals' empty p shells aren't projected on, so their neighbours' counts and shares take in part of that weight.", "The empty d shell of Ca is projected on for the shares, and not for the counts.", "The d shell of Ca is wide enough to take in part of the neighbours' states, so its weight in the filled states can be too high.", "The remaining notes are on the crystal's structure and ground state.", "The gap of a halide in r²SCAN is typically 25 to 35% too narrow, by our tests."], "values": {"filled_shells": {"Zr 4d": {"electrons_per_atom": 1.4, "centre_eV": -2.76, "lower_mark_eV": -3.1, "upper_mark_eV": -1.8}, "F 2p": {"electrons_per_atom": 5.7, "centre_eV": -1.43, "lower_mark_eV": -2.9, "upper_mark_eV": -0.3}}, "shares_within_0.3_eV_of_the_valence_band_top_percent": {"F 2p": 99}, "shares_within_0.3_eV_of_the_conduction_band_bottom_percent": {"Zr 4d": 85, "F 2p": 12, "the rest": 3}, "shares_of_the_highest_filled_state_percent": {"F 2p": 99}, "shares_of_the_lowest_empty_state_percent": {"Zr 4d": 87, "F 2p": 11, "the rest": 1}}, "structure": {"cell": {"a": 5.098, "c": 10.529}, "sites": [["Li", "2a", 0, 0, 0], ["Li", "2c", 0, 0.5, 0.25], ["Ca", "2b", 0, 0, 0.5], ["Zr", "2d", 0, 0.5, 0.75], ["F", "8g", 0.1478, 0.2864, 0.9114], ["F", "8g", 0.1831, 0.7849, 0.321]], "relaxed_in": "r²SCAN", "starting_structure": "a calculated one, made by putting other elements into a structure from the Materials Project or the Crystallography Open Database and relaxing it with the learned potential PET-OMat"}, "ground_state": {"method": "r²SCAN", "program": "our DFT code", "energy_above_hull_meV_per_atom": 0, "magnetic_order": "none"}, "run_times": {"this_property": ["Our DFT code, r²SCAN single point with density of states, 2 runs (12 atoms, 6×6×6 k-mesh, 12×12×12 k-mesh for the density of states): 25 to 49 s each on 16 vCPUs (Intel Xeon).", "Of these, the runs added for the analysis of the shells (methods run: r²SCAN) used 6.7 vCPU-minutes.", "Of these, the runs added for the analysis of the band edges (methods run: r²SCAN) used 13 vCPU-minutes.", "A calculation may also rest on runs that weren't added for it."]}}